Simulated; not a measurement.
{"formula": "ScTiAl6", "space_group": "P4/mmm", "property": "electric field gradients and quadrupole couplings", "method": {"name": "r²SCAN", "program": "dft", "known_error": "In our tests on 74 crystals, 83 quadrupole couplings of various elements lay typically 10% from the measured ones, and within 25% four times in five, though small ones can be far off."}, "notes": ["The gradients are for atoms at rest. Vzz is the tensor's principal value of largest size. A coupling is the size of eQVzz/h, for the isotope's tabulated quadrupole moment Q (Stone, IAEA, INDC(NDS)-0833, 2021). A site's number counts its element's sites in the structure's order."], "caution": "Some of these results are doubtful; see the notes after them.", "structure": {"cell": {"a": 4.022, "c": 8.037}, "sites": [["Sc", "1a", 0, 0, 0], ["Ti", "1b", 0, 0, 0.5], ["Al", "1c", 0.5, 0.5, 0], ["Al", "1d", 0.5, 0.5, 0.5], ["Al", "4i", 0, 0.5, 0.2565]], "relaxed_in": "r²SCAN", "starting_structure": "a calculated one from the Alexandria database"}, "values": {"sites": {"Sc": {"Vzz_1e21_V_per_m2": 0.97, "asymmetry": 0.0, "isotope": "45Sc", "quadrupole_coupling_size_MHz": 5.14, "highest_NQR_line_MHz": 1.1}, "Ti": {"Vzz_1e21_V_per_m2": -0.84, "asymmetry": 0.0, "isotope": "49Ti", "quadrupole_coupling_size_MHz": 5.02, "highest_NQR_line_MHz": 1.08}, "Al1": {"Vzz_1e21_V_per_m2": 1.96, "asymmetry": 0.0, "Vzz_axis": "along c", "isotope": "27Al", "quadrupole_coupling_size_MHz": 6.94, "highest_NQR_line_MHz": 2.08}, "Al2": {"Vzz_1e21_V_per_m2": 1.66, "asymmetry": 0.0, "Vzz_axis": "along c", "isotope": "27Al", "quadrupole_coupling_size_MHz": 5.9, "highest_NQR_line_MHz": 1.77}, "Al3": {"Vzz_1e21_V_per_m2": 1.8, "asymmetry": 0.01, "Vzz_axis": "at right angles to c", "isotope": "27Al", "quadrupole_coupling_size_MHz": 6.38, "highest_NQR_line_MHz": 1.91}}}, "ground_state": {"method": "r²SCAN", "program": "dft", "energy_above_hull_meV_per_atom": 16, "magnetic_order": "none"}, "notes_on_the_results": {"notes": ["By Löwdin's projections, Al1's p orbital along the axis of Vzz holds 0.65 electrons, and the two across it 0.80 each on average; Al2's p orbital along the axis of Vzz holds 0.67 electrons, and the two across it 0.80 each on average; Al3's p orbital along the axis of Vzz holds 0.66 electrons, and the two across it 0.80 each on average. These counts move charge from anions to cations, so they compare only between sites with like neighbours, and to about 0.03 electron. In our tests an imbalance of under 0.2 electron followed the gradient poorly.", "At Sc and Ti, a coarser mesh of k-points may change the gradient by up to a quarter, or by 0.04 × 10²¹ V/m² where it is small."]}, "run_times": {"this_property": ["r²SCAN single point with electric field gradients (8 atoms, 2,800 k-points): 9 s on 16 vCPUs (AMD EPYC).", "r²SCAN single point with electric field gradients (8 atoms, 1,440 k-points): 11 s on 4 vCPUs (AMD EPYC).", "r²SCAN single point (8 atoms, 648 k-points): 8 s on 4 vCPUs (AMD EPYC).", "Together these used 3.7 vCPU-minutes."]}}